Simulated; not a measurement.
{"formula": "Zr3PdZn8", "space_group": "R3m", "property": "magnetic ground state among collinear orders", "method": {"name": "r²SCAN", "program": "dft", "known_error": "On metals with no moment on V to Ni or in an f shell in our tests, it told rightly whether a magnet has a net moment or is an antiferromagnet in 4 of 7, gave moments to 7 of 18 that have no magnetic order, and made weak magnets' moments several times too large. Its competing phases and elements may have used any of our builds. Put on one zero, their energies agreed within 0.13 meV per atom in nine of ten, but about one magnetic run in fifty ended in another state."}, "notes": ["The moments are spins alone, and a site's is that within a sphere whose radius is about 0.4 of its atom's shortest bond.", "A label such as Zr2 counts that element's sites, in the structure's order.", "The polarisation is averaged over about 0.1 eV.", "r²SCAN can give a metal moments that are too large, or that the real one lacks, and can choose the wrong order."], "caution": "Some of these results are doubtful; see the notes after them.", "values": {"magnetic_order": "ferromagnetic", "kind_of_order_is_decided_in_this_method": false, "net_moment_μB_per_formula_unit": 1.63, "magnetisation_T": 0.1, "site_moments_μB": {"Zr2": 0.52, "Zr3": 0.5}, "spin_polarisation_at_fermi_level_percent": 2, "list_of_orders": [{"order": "parallel spins", "energy_meV_per_magnetic_atom": 0}, {"order": "spins opposed in none of the Zr2–Zr3 pairs at 3.16 Å and all at 7.84 Å", "energy_meV_per_magnetic_atom": 0.5}, {"order": "spins opposed in 1/3 of the Zr2–Zr3 pairs at 3.16 Å and 1/3 at 7.84 Å (0.4 μB on Zr)", "energy_meV_per_magnetic_atom": 23}, {"order": "spins opposed in 1/3 of the Zr2–Zr3 pairs at 3.16 Å and half at 7.84 Å (0.4 μB on Zr)", "energy_meV_per_magnetic_atom": 24}]}, "structure": {"cell": {"a": 5.096, "c": 25.276}, "sites": [["Zr", "3a", 0, 0, 0], ["Zr", "3a", 0, 0, 0.1269], ["Zr", "3a", 0, 0, 0.5063], ["Pd", "3a", 0, 0, 0.6251], ["Zn", "3a", 0, 0, 0.3146], ["Zn", "3a", 0, 0, 0.8154], ["Zn", "9b", 0.1662, 0.8338, 0.3979], ["Zn", "9b", 0.1663, 0.8337, 0.8992]], "relaxed_in": "r²SCAN", "starting_structure": "a calculated one from the Alexandria database"}, "ground_state": {"method": "r²SCAN", "program": "dft", "energy_above_hull_meV_per_atom": 21}, "notes_on_the_results": {"notes": ["By their coarse meshes of k-points, the list's energies can be several meV off.", "The magnetic order is undecided, since the lowest states are too close to rank with confidence. One of them has opposed spins and no net moment, and the values are for another.", "This is the lowest state found from ten collinear starts. The list's distances and energies, per magnetic atom, are from rougher runs with fewer k-points, on the structure relaxed from parallel spins. With the full k-points, and relaxed only where that promised a gain, the best other state lies 3.0 meV per magnetic atom higher. The list leaves out further states, from +25 up. The atoms that count as magnetic here are 2/3 of the Zr."]}}